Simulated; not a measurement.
{"formula": "Ca2IrZn", "space_group": "Amm2", "property": "relaxed structure and formation energy", "method": {"name": "r²SCAN", "program": "our DFT code", "known_error": "On alloys and other crystals with few anions or none in our tests, it missed measured formation enthalpies by 0.05 eV per atom and volumes by 1.5% on average. Its competing phases and elements may have used any of our builds. Put on one zero, their energies agreed within 0.13 meV per atom in nine of ten, but about one magnetic run in fifty ended in another state."}, "notes": ["A learned potential took the relaxation's first steps, and DFT finished it. No distortion of lower symmetry was looked for, except any that an order of spins or orbitals brings, so the crystal may be unstable against one.", "The values with spin–orbit coupling rest on a further run, with no atom moved. All the others leave it out. In our tests on six compounds, our DFT code and VASP differed by 0.01 eV per atom on average in the coupling's effect on the formation energy.", "The hull is built from a list of measured and predicted phases of these elements, in the same method. Most of those were relaxed by a learned potential and then loosely by DFT, which in a few left the potential's cell as it was.", "In our tests the cohesive energies of 22 transition metals missed by 0.4 eV per atom on average, and a compound carries its elements' errors in proportion.", "The states at the Fermi level are averaged over about 0.1 eV.", "A label such as Ca1 counts that element's sites, in the structure's order.", "The formation energy is relative to fcc Ca, fcc Ir and hcp Zn."], "values": {"formation_energy_eV_per_atom": -0.379, "energy_above_hull_meV_per_atom": 46, "cohesive_energy_eV_per_atom": 3.57, "band_gap_eV": 0.0, "states_at_fermi_level_per_eV_per_atom": 0.39, "unenhanced_sommerfeld_coefficient_mJ_per_K2_per_mol_of_atoms": 0.92, "density_g_per_cm3": 5.89, "volume_Å3_per_atom": 23.8, "magnetic_order": "none", "formation_energy_with_spin_orbit_eV_per_atom": -0.359, "band_gap_with_spin_orbit_eV": 0.0, "states_at_fermi_level_with_spin_orbit_per_eV_per_atom": 0.42, "dimensions_of_bonding": 3, "is_polar": true, "nearest_neighbours_Å": {"Ir–Zn": 2.46, "Ca–Zn": 2.99, "Ca–Ir": 3.0}, "neighbours": {"Ca1": "3 Ir (2 at 3.00 and 1 at 3.15 Å), 4 Zn at 3.13 Å and 6 Ca (2 at 3.67 and 4 at 3.77 Å)", "Ca2": "3 Zn (2 at 2.99 and 1 at 3.16 Å), 4 Ir at 3.13 Å and 6 Ca (2 at 3.67 and 4 at 3.77 Å)", "Ir": "2 Zn at 2.46 Å (119° apart) and 7 Ca (2 at 3.00, 4 at 3.13 and 1 at 3.15 Å)", "Zn": "2 Ir at 2.46 Å (119° apart) and 7 Ca (2 at 2.99, 4 at 3.13 and 1 at 3.16 Å)"}, "lowest_mixture_of_other_formulas": [{"formula": "Ca4Ir3Zn3", "space_group": "Cm", "share_of_atoms": 0.5, "formation_energy_eV_per_atom": -0.494, "structure_is_from": "our own calculations"}, {"formula": "Ca3IrZn2", "space_group": "Pnma", "share_of_atoms": 0.3, "formation_energy_eV_per_atom": -0.378, "structure_is_from": "Alexandria"}, {"formula": "Ca3Ir", "space_group": "Pnma", "share_of_atoms": 0.2, "formation_energy_eV_per_atom": -0.327, "structure_is_from": "Alexandria"}], "energy_above_that_mixture_meV_per_atom": 46}, "structure": {"cell": {"a": 4.255, "b": 4.244, "c": 10.541}, "sites": [["Ca", "2a", 0, 0, 0], ["Ca", "2b", 0.5, 0, 0.2834], ["Ir", "2a", 0, 0, 0.7011], ["Zn", "2b", 0.5, 0, 0.5833]], "relaxed_in": "r²SCAN", "before_relaxation": {"source": "a calculated one from the Alexandria database", "space_group": "Amm2", "cell": {"a": 4.327, "b": 4.22, "c": 10.606}, "sites": [["Ca", "2a", 0, 0, 0], ["Ca", "2b", 0.5, 0, 0.284], ["Ir", "2a", 0, 0, 0.703], ["Zn", "2b", 0.5, 0, 0.5829]]}}, "notes_on_the_results": {"notes": ["Another structure of this formula, one built by analogy in space group Fm-3m, lies 144 meV per atom above the crystal.", "No lower state came from starting with parallel or opposed spins."]}, "run_times": {"relaxation_and_ground_state": ["The learned potential PET-MAD, first guess at the structure, which DFT may not use (4 atoms): 12 s on 4 vCPUs (AMD EPYC).", "Our DFT code, r²SCAN single point, 8 runs: from 7 s (4 atoms, 320 k-points, light settings) to 17 s (8 atoms, 160 k-points, spin-polarised, light settings) on 4 vCPUs (AMD EPYC), summing to 93 s.", "Our DFT code, r²SCAN single point, 2 runs (8 atoms, 192 k-points, spin-polarised, light settings): 8 to 12 s each on 16 vCPUs (AMD EPYC).", "Our DFT code, r²SCAN relaxation (4 atoms, 420 k-points, 5 steps): 18 s on 4 vCPUs (AMD EPYC).", "Our DFT code, r²SCAN relaxation (4 atoms, 2,304 k-points, 5 steps): 16 s on 16 vCPUs (AMD EPYC).", "Our DFT code, r²SCAN single point with band energies (4 atoms, 480 k-points, bands at 375 k-points): 15 s on 4 vCPUs (AMD EPYC).", "Our DFT code, r²SCAN single point with density of states (4 atoms, 1,890 k-points): 15 s on 16 vCPUs (AMD EPYC).", "Our DFT code, r²SCAN+SOC single point with density of states (4 atoms, 1,890 k-points): 41 s on 16 vCPUs (AMD EPYC).", "Together these used 34 vCPU-minutes."]}}